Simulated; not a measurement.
{"formula": "C6H5NO7PbS", "space_group": "P-1", "property": "band gap under pressure", "method": {"name": "r²SCAN+rVV10, from cells of slightly less and more volume with the shape and atoms relaxed, at 0 K", "program": "dft", "known_error": "In our tests of r²SCAN on nine mostly stiff crystals without moments, the gap's dE/d ln V was on average 1.0 eV from the measured one and its dE/dP 7 meV per GPa, though a soft crystal's error per GPa can be many times that."}, "notes": ["Its molecules, chains or layers are only weakly bound to one another, so the modulus, and any slope per GPa, is rough.", "The slopes leave out spin–orbit coupling, which can change them.", "The remaining notes are on the crystal's structure and ground state.", "The gap in r²SCAN+rVV10 is typically 20 to 30% too narrow, by our tests."], "structure": {"cell": {"a": 5.376, "b": 7.051, "c": 12.454, "alpha": 88.55, "beta": 85.86, "gamma": 74.4}, "sites": [["N", "2i", 0.0007, 0.2231, 0.4827], ["H", "2i", 0.0678, 0.8077, 0.7066], ["H", "2i", 0.1702, 0.0895, 0.2149], ["H", "2i", 0.3124, 0.0819, 0.6387], ["H", "2i", 0.3788, 0.4776, 0.438], ["H", "2i", 0.4214, 0.3421, 0.2554], ["Pb", "2i", 0.2027, 0.6914, 0.943], ["C", "2i", 0.0292, 0.7038, 0.41], ["C", "2i", 0.0879, 0.5568, 0.2006], ["C", "2i", 0.1194, 0.2784, 0.7662], ["C", "2i", 0.1527, 0.2069, 0.6626], ["C", "2i", 0.2406, 0.5451, 0.3801], ["C", "2i", 0.2662, 0.4713, 0.2779], ["O", "2i", 0.0184, 0.8586, 0.7798], ["O", "2i", 0.1128, 0.4876, 0.103], ["O", "2i", 0.1705, 0.1019, 0.9539], ["O", "2i", 0.1786, 0.7102, 0.5775], ["O", "2i", 0.2004, 0.0996, 0.4522], ["O", "2i", 0.4629, 0.3023, 0.8973], ["O", "2i", 0.5039, 0.9836, 0.8133], ["S", "2i", 0.3318, 0.1588, 0.8631]], "relaxed_in": "r²SCAN+rVV10", "starting_structure": "a measured one from the Crystallography Open Database"}, "values": {"gap_slope_with_pressure_meV_per_GPa": -67.7, "gap_slope_with_log_volume_eV": 1.47, "least_direct_gap_slope_with_log_volume_eV": 1.46, "hydrostatic_bulk_modulus_GPa": 21.8}, "ground_state": {"method": "r²SCAN+rVV10", "program": "dft", "energy_above_hull_meV_per_atom": 331, "band_gap_eV": 2.19, "band_gap_with_spin_orbit_eV": 2.17, "magnetic_order": "none"}, "notes_on_the_results": {"notes": ["With 2% less and more volume (steps of 0.02 in ln V), and the shape and atoms relaxed, the pressure changes by +0.47 and −0.40 GPa, which is a bulk modulus of 21.8 GPa. Each 1% of volume changes a by 0.58%, b by 0.23% and c by 0.12%, and the angles too.", "The r²SCAN+rVV10 gap changes by −29 meV when squeezed and by +30 meV when stretched, so dE/d ln V is 1.47 eV and dE/dP is −67.7 meV per GPa.", "The least direct gap changes by −29 meV when squeezed and by +29 meV when stretched, so its dE/d ln V is 1.46 eV and its dE/dP is −66.9 meV per GPa.", "The remaining notes are on the crystal's structure and ground state.", "Its volume ends 5% smaller than in the measured structure from which it began. The calculation leaves out thermal and zero-point expansion."]}, "run_times": {"this_property": ["r²SCAN+rVV10 relaxation in a fixed cell, 11 runs (42 atoms, 96 k-points): from 27 s (1 step) to 1.7 min (9 steps) on 16 vCPUs (AMD EPYC), summing to 12 min.", "r²SCAN+rVV10 single point with band energies, 3 runs (42 atoms, 24 k-points, bands at 47 k-points): 9 to 16 s each on 16 vCPUs (AMD EPYC), summing to 34 s.", "Together these used 3.4 vCPU-hours."]}}